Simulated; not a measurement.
{"formula": "TiNb3", "space_group": "P4/mmm", "property": "optical response and colour of a metal", "method": {"name": "r²SCAN", "program": "dft", "known_error": "In our tests on 21 metals, its reflectance near 633 nm missed the measured one by 4 percentage points in the median, but by 19 to 28 in copper, TiN and AuAl₂, and in an earlier test by 38 in VN."}, "notes": ["The spectrum is that of independent particles, without local fields or spin–orbit coupling. The free electrons' damping isn't calculated, but taken as 0.1 eV. The transitions between bands are smeared by 0.1 eV, and their lifetimes, which would smooth peaks and dips, are left out.", "A reflectance is a flat surface's at normal incidence, and the colour is that of its mirror reflection in daylight. They and ε are means over polarisations. The film is free-standing and has that mean ε, and the sunlight is AM1.5G. The sphere is far smaller than the wavelength, and a value for a range is a mean over photon energy.", "These are the figures of the magnetic order that is given, and can change much with that order. The plasma energy and colour can be far off if the moments are false. Its magnetic order, with its orbitals, has less symmetry than the structure, and so adds to any difference between polarisations. Domains, or warmth, would average that part out.", "The lowest plasmon is taken as the first energy at which ε₁ rises through zero with an ε₂ under 2, or under 5 if that zero is sharp. The strongest peak of energy loss can lie far higher. Over 8 eV ε₁ often grazes zero, so the plasmon can be many eV wide, and another zero could have counted. Its energy hasn't been tested against measurement."], "caution": "The crystal's structure or ground state is in some doubt; see the notes after the results.", "structure": {"cell": {"a": 4.651, "c": 3.291}, "sites": [["Ti", "1a", 0, 0, 0], ["Nb", "1c", 0.5, 0.5, 0], ["Nb", "2e", 0, 0.5, 0.5]], "relaxed_in": "r²SCAN", "starting_structure": "a calculated one from the Alexandria database"}, "values": {"unscreened_plasma_energy_of_free_electrons_eV": 6.19, "least_unscreened_plasma_energy_over_polarisations_eV": 5.72, "polarisation_of_plasmon_and_onset": "along c", "lowest_plasmon_eV": 10.45, "interband_onset_eV": null, "reflectance_percent": {"450 nm": 52, "550 nm": 49, "633 nm": 58, "650 nm": 61}, "permittivity_at_633_nm": {"ε1": -6.0, "ε2": 13}, "interband_ε2": {"0.5 eV": 148, "0.75 eV": 55, "1 eV": 31, "1.25 eV": 22, "1.5 eV": 17, "2 eV": 13, "3 eV": 18, "5 eV": 15}, "plasmonic_quality_−ε1/ε2_at_633_nm": 0.45, "colour_CIELAB": {"L*": 77, "a*": 5, "b*": -1, "C*": 5}, "sunlight_absorbed_by_an_opaque_piece_percent": 31, "daylight_through_a_10_nm_film_percent": 29, "width_of_hyperbolic_range_eV": 0.0, "absorption_of_a_small_sphere_in_water_um2_per_um3": {"400 to 700 nm": 15, "700 to 1350 nm": 3.5}, "mean_interband_ε2_from_800_to_2500_nm": 44}, "ground_state": {"method": "r²SCAN", "program": "dft", "energy_above_hull_meV_per_atom": 38, "magnetic_order": "antiferromagnetic"}, "notes_on_the_results": {"notes": ["The free electrons' plasma energy is 6.19 eV (5.8 across c and 6.9 along c). The plasmon is given for light polarised along c, where the crystal conducts best. That polarisation's ε₁ first rises through zero at 2.31 eV, but with an ε₂ of 16 that is too damped to count as a plasmon. The lowest zero that is sharp, or has little loss, is the plasmon at 10.45 eV.", "Up to 8 eV, the mean ε₂ of the transitions between bands has local peaks of 18 at 2.7 eV and 22 at 4.5 eV. For light polarised along c, the ε₂ of the transitions between bands is already over 1 at 0.3 eV, the lowest energy that is looked at, so no onset is given. A clear window, in which it stays under 1 just above the plasmon, is looked for only where the plasmon lies under 5 eV.", "At 633 nm, depending on the polarisation, the reflectance runs from 55 to 59%, a contrast of 4 points.", "The absorption of a small sphere of it in water has no strong, clear peak between 0.5 and 5 eV. The sphere's plasmon needs ε₁ near −3.5 and a small ε₂.", "From 2.68 eV to 2.95 eV, ε₁ is negative for one polarisation and positive for another, and that is the widest of several such stretches. But to count as hyperbolic it has to be larger in size than ε₂ in both, and no such range is 0.05 eV wide. Within that stretch it comes nearest at 2.86 eV, where ε is 0.19 + 18i across c and −0.40 + 18i along c.", "The remaining notes are on the crystal's structure and ground state.", "DFT often gives a metal weak moments that the real one lacks, so this one's may not be real.", "In its magnetic order, a distortion strains the crystal by up to 1.0%, which is averaged out in the structure that is given."]}, "run_times": {"this_property": ["r²SCAN single point with independent-particle optics (8 atoms, 1,536 k-points, 384-point k-mesh for the optics, 139 bands, k·p interpolation between the k-points, spin-polarised): 86 s on 16 vCPUs (AMD EPYC)."]}}